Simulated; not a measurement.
{"formula": "NaSrVO4", "space_group": "P2_1/c", "property": "orbital make-up of the electronic states", "method": {"name": "r²SCAN, with Löwdin's projections of the states", "program": "our DFT code", "known_error": "In our tests on 61 crystals, our DFT code and VASP agreed within 0.05 eV on a centre and 1 point on a share nine times in ten, but another choice of orbitals often changes a share by 10 to 60% of itself, and typically moves a centre by 0.1 eV, or by 0.3 for an early metal's d and 0.7 for a metal's p."}, "notes": ["Our DFT code projects the states on free atoms' orbitals, made orthogonal by Löwdin's method, and our own script averages over energy, so counts and shares are approximate.", "A shell's centre is the mean energy of the middle 80% of its filled states, over all its element's atoms, and its marks are the means around their 10% and 90% points. Its count includes its share of the bonds, so a formally empty shell has one too.", "What a shell has below the lowest energy that is counted, as in the 2s bands of N, O and F, is left out, so its count can be short.", "Energies are from the valence-band top, and states are counted down to −12 eV. A shell may have gaps between its marks, so its centre is a mean and needn't be a level. Weight in a distant band can pull a mark far out, and the centre too.", "The shares of the highest filled and the lowest empty state are means over any states that are degenerate with them. Those within 0.3 eV can differ, since a flatter band nearby can outweigh that state.", "The rest of the states lies in shells that aren't named, such as most elements' outer s, or in no orbital, as between the atoms. Most metals' empty p shells aren't projected on, so their neighbours' counts and shares take in part of that weight.", "The empty d shell of Sr is projected on for the shares, and not for the counts.", "The d shell of Sr is wide enough to take in part of the neighbours' states, so its weight in the filled states can be too high.", "The remaining notes are on the crystal's structure and ground state.", "In a chromate or an alkali metal's vanadate, the gap in r²SCAN can be too wide, as four were by 15 to 23% in our tests."], "values": {"filled_shells": {"V 3d": {"electrons_per_atom": 3.0, "centre_eV": -2.79, "lower_mark_eV": -3.2, "upper_mark_eV": -2.2}, "O 2p": {"electrons_per_atom": 5.0, "centre_eV": -1.69, "lower_mark_eV": -3.0, "upper_mark_eV": -0.3}}, "shares_within_0.3_eV_of_the_valence_band_top_percent": {"O 2p": 97, "Sr 4d": 1, "V 3d": 1, "the rest": 1}, "shares_within_0.3_eV_of_the_conduction_band_bottom_percent": {"V 3d": 68, "O 2p": 25, "Sr 4d": 3, "the rest": 4}, "shares_of_the_highest_filled_state_percent": {"O 2p": 98, "the rest": 1}, "shares_of_the_lowest_empty_state_percent": {"V 3d": 69, "O 2p": 22, "Sr 4d": 3, "the rest": 6}}, "structure": {"cell": {"a": 5.709, "b": 7.198, "c": 10.891, "beta": 116.76}, "sites": [["Na", "4e", 0.2073, 0.1715, 0.4255], ["Sr", "4e", 0.4844, 0.0053, 0.2023], ["V", "4e", 0.1503, 0.7288, 0.4204], ["O", "4e", 0.1739, 0.2429, 0.6965], ["O", "4e", 0.2171, 0.6896, 0.0807], ["O", "4e", 0.2232, 0.0008, 0.936], ["O", "4e", 0.3606, 0.6636, 0.8699]], "relaxed_in": "r²SCAN", "starting_structure": "a calculated one from the Open Quantum Materials Database"}, "ground_state": {"method": "r²SCAN", "program": "our DFT code", "energy_above_hull_meV_per_atom": 0, "magnetic_order": "none"}, "run_times": {"this_property": ["Our DFT code, r²SCAN single point with density of states, 2 runs (28 atoms, 60 k-points, 480-point k-mesh for the density of states): 46 s to 2.1 min each on 16 vCPUs.", "Of these, the runs added for the analysis of the shells (methods run: r²SCAN) used 12 vCPU-minutes.", "Of these, the runs added for the analysis of the band edges (methods run: r²SCAN) used 33 vCPU-minutes.", "A calculation may also rest on runs that weren't added for it."]}}